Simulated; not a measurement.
{"formula": "Pr3EuAl4O12", "space_group": "C2", "property": "band gap", "method": {"name": "HSE06, without phonons or spin–orbit coupling", "program": "our DFT code", "known_error": "We have no test on trivalent europium, whose empty 4f level may set the gap, and in our tests on three chalcogenides of divalent europium, whose gaps start from 4f levels, HSE06 was 1 to 1.5 eV narrower than the measured gap."}, "notes": ["Whether the gap is direct is left open, since the calculated cell is nearly 2 copies of a smaller one, whose bands it folds together.", "Real 4f levels can lie within the gap, and absorb light below it.", "HSE06 with spin–orbit coupling isn't set up here for magnets.", "Spin–orbit coupling, which is left out, splits a partly filled f shell, and may change this gap markedly.", "The remaining notes are on the crystal's structure and ground state.", "Pr is calculated as trivalent, with its 4f electrons held in the core, so their moment and levels are left out. Its PAW file is pslibrary's, regenerated with an added f projector that was set by agreement with VASP.", "r²SCAN can choose the wrong magnetic order, or give one to a crystal that really has none."], "caution": "The crystal's structure or ground state is in some doubt; see the notes after the results.", "values": {"band_gap_eV": 2.44, "gap_type": null, "least_direct_gap_eV": null, "band_gap_with_spin_orbit_eV": null}, "structure": {"cell": {"a": 9.188, "b": 5.354, "c": 9.191, "beta": 109.4}, "sites": [["Pr", "2a", 0, 0, 0], ["Pr", "4c", 0.2499, 0.4944, 0.2514], ["Eu", "2b", 0, 0.5003, 0.5], ["Al", "4c", 0.1244, 0.9961, 0.3759], ["Al", "4c", 0.1258, 0.4966, 0.8741], ["O", "2a", 0, 0.548, 0], ["O", "2b", 0, 0.0568, 0.5], ["O", "4c", 0.0116, 0.2452, 0.2368], ["O", "4c", 0.0141, 0.7422, 0.7321], ["O", "4c", 0.2332, 0.7425, 0.5135], ["O", "4c", 0.2382, 0.2494, 0.0146], ["O", "4c", 0.2473, 0.9444, 0.2492]], "relaxed_in": "r²SCAN", "starting_structure": "a guess, made by putting other elements into another crystal's structure, and relaxing or resizing it with learned potentials"}, "ground_state": {"method": "r²SCAN", "program": "our DFT code", "energy_above_hull_meV_per_atom": 7, "band_gap_eV": 0.31, "magnetic_order_without_the_4f_moments_of_Pr": "ferromagnetic", "kind_of_order_is_decided_in_this_method": false}, "notes_on_the_results": {"notes": ["The remaining notes are on the crystal's structure and ground state.", "The crystal's relaxation began in space group R32 with 20 atoms in the primitive cell, and didn't keep that symmetry.", "r²SCAN puts Eu's filled 4f levels too high, which narrows the gap of a compound of divalent Eu or closes it, and its volume can be 5% too small. It also binds trivalent Eu too weakly, by about 0.6 eV for each Eu atom beyond its usual error, in our test against measurement. Pr's filled 4f level can really lie above the anions' bands, and narrow the gap greatly. Pr₂O₃'s measured optical gap is 3.9 eV (quoted by Boust et al., arXiv:2110.00400), while in our test HSE06 gave 5.3 with Pr's 4f shell frozen.", "Its Eu has a moment of about 6 μB, which marks it as trivalent, or nearly so. The real trivalent ion has no moment in its ground state, since its orbital moment, which is left out here, cancels its spin. r²SCAN also puts its one empty majority-spin 4f level at or just above the Fermi level, which closes any real gap or makes it far too narrow.", "The magnetic order is undecided, since the lowest states are too close to rank with confidence."]}, "run_times": {"this_property": ["Our DFT code, HSE06 single point with band energies (20 atoms, 32 k-points, bands at 3 k-points, spin-polarised): 8.4 min on 16 vCPUs (Intel Xeon)."]}}